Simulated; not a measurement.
{"material": "amorphous W₈₀Cu₁₅P₅", "nominal_atomic_percent": {"Cu": 15.0, "P": 5.0, "W": 80.0}, "how_its_cells_were_made": "The learned potential PET-MAD-S 1.6 cooled 6 melts of about 100 atoms (starting temperature 3200 to 3700 K) at 35 to 40 K/ps, with its pressure corrected to DFT's, to 45% of their starting temperature, and then to 300 K in a few ps. VASP, in r²SCAN at one k-point, without spin, then relaxed each glass's atoms and volume at 0 K. So fast a quench leaves more disorder than a real glass has, and the composition may really crystallise or unmix.", "cell": "Number 6 of 6. One cell's values scatter about the glass's.", "atoms_in_the_cell": {"Cu": 15, "P": 5, "W": 80}, "structure": {"method": "A learned potential's quench, relaxed in r²SCAN by VASP.", "cubic_cell_side_angstrom": 11.575, "positions_angstrom": {"Cu": [[6.7, 8.72, 3.86], [7.4, 11.15, 5.11], [1.55, 9.74, 7.85], [10.82, 10.33, 8.25], [9.85, 3.72, 9.71], [9.38, 11.32, 6.55], [1.43, 4.44, 2.14], [8.08, 3.03, 8.33], [4.93, 6.93, 2.02], [1.09, 5.65, 7.11], [1.77, 7.84, 6.36], [1.44, 3.62, 11.16], [6.71, 9.13, 6.26], [3.3, 5.34, 0.35], [7.44, 6.44, 1.39]], "P": [[1.49, 8.39, 11.39], [5.68, 9.09, 10.46], [6.01, 6.14, 6.17], [4.17, 6.41, 9.69], [8.07, 11.37, 8.98]], "W": [[2.28, 2.7, 4.06], [8.59, 9.03, 8.11], [0.82, 6.14, 0.15], [10.71, 3.72, 0.7], [2.3, 0.63, 11.33], [8.37, 3.99, 2.1], [11.18, 11.32, 1.4], [5.02, 1.51, 5.35], [0.16, 3.99, 5.29], [11.41, 5.6, 9.39], [3.4, 10.15, 9.82], [11.28, 1.59, 10.74], [7.14, 10.97, 11.38], [2.89, 2.34, 9.47], [8.92, 7.38, 3.08], [11.16, 6.91, 5.01], [9.12, 4.79, 4.45], [8.47, 8.34, 11.32], [8.95, 1.08, 1.44], [4.89, 10.45, 5.07], [3.89, 9.14, 7.14], [9.94, 5.09, 7.12], [6.17, 7.6, 8.26], [7.85, 2.0, 3.93], [1.98, 7.57, 9.13], [4.59, 11.04, 0.59], [2.46, 4.88, 9.19], [5.52, 3.01, 3.3], [3.73, 2.59, 0.99], [1.9, 7.28, 2.49], [10.95, 5.75, 2.69], [3.72, 0.62, 2.84], [1.98, 10.1, 1.48], [6.87, 1.06, 7.18], [5.11, 3.91, 10.37], [10.06, 1.22, 8.51], [10.73, 2.57, 3.29], [9.78, 0.1, 4.04], [5.74, 4.67, 1.27], [6.37, 1.95, 0.96], [11.33, 9.15, 3.36], [0.11, 10.03, 5.76], [9.15, 9.16, 5.07], [1.12, 1.98, 1.62], [8.75, 6.55, 9.19], [6.58, 5.81, 3.81], [2.34, 9.4, 4.33], [3.8, 8.14, 0.07], [3.81, 6.36, 7.19], [7.63, 4.36, 10.93], [9.47, 2.53, 6.16], [10.93, 8.48, 0.97], [5.17, 1.13, 10.12], [4.31, 9.27, 2.67], [8.28, 1.81, 10.61], [6.19, 6.63, 10.82], [1.31, 0.65, 8.32], [5.95, 10.27, 8.46], [6.49, 11.36, 2.75], [6.77, 5.09, 8.37], [10.89, 7.77, 7.43], [4.26, 7.46, 4.7], [4.08, 0.44, 7.73], [2.51, 0.18, 5.68], [5.14, 3.01, 7.85], [7.1, 3.73, 5.95], [2.06, 5.81, 4.66], [10.84, 8.19, 9.95], [4.51, 4.35, 5.4], [3.77, 4.96, 2.93], [0.13, 1.34, 5.86], [0.97, 0.12, 3.58], [8.3, 6.93, 6.17], [0.72, 10.42, 10.35], [9.63, 6.02, 0.17], [2.6, 2.88, 6.67], [8.77, 9.95, 2.1], [9.72, 10.74, 10.81], [6.42, 8.84, 1.23], [0.31, 3.23, 8.17]]}}, "density": {"method": "The volume that VASP's r²SCAN gave after the learned potential's quench.", "known_error": "Against 31 measured amorphous metals it was 3% high on average, and its root-mean-square error in a change was 9%.", "g_per_cm3": 16.9}, "resistivity": {"method": "Calculated by the Kubo–Greenwood formula, in r²SCAN without spin, by our plane-wave PAW DFT code, at 500 eV on a shifted 3×3×3 mesh. The formula's delta function is broadened to a half-width of 0.1 eV at 1/e of its height. The conductivity is averaged over the axes. The structure is VASP's relaxed one, with no thermal motion, so the temperature enters only by the Fermi function. Spin–orbit coupling, localisation beyond the cell, and a real sample's impurities, voids and surfaces are left out.", "known_error": "It narrowly missed our bar on 93 measured amorphous metals with under 40% of Mn, Fe and Co. It was about 10% low on average, and the root-mean-square error of the logarithm was 26% (32% among films), against 53% for one constant. By a split made afterwards, the 71 that are based on transition metals give 21% against 28%, with 83% of clearly different pairs in the right order, where our bar is 85%. All ten that measure over 300 µΩ cm came out at 0.4 to 0.7 of that. Only one of the 93 held nitrogen, and none was a boride or phosphide of an early transition metal.", "at_300_k_microohm_cm": 152.0, "at_other_broadenings_microohm_cm": {"0.05 eV": 171.0, "0.2 eV": 150.0, "0.4 eV": 143.0}, "notes_on_the_results": {"cautions": ["Among the checked alloys that were calculated at 100 to 200 µΩ cm, one constant did as well as this method (22%), so a small difference from another such alloy may not be real."]}}, "density_of_states": {"method": "Our sums over the same levels, in r²SCAN without spin, by our plane-wave PAW DFT code, each broadened by exp(−x²/s²) with s = 0.15 eV, and counting both spins.", "known_error": "It wasn't checked against measurements. A measured Sommerfeld coefficient is larger than the bare one, by the electrons' coupling to vibrations and spins.", "at_the_fermi_level_per_ev_and_atom": 0.59}, "run_times": ["r²SCAN ground state and Kubo–Greenwood sums in our DFT code (100 atoms): 304 s on 16 vCPUs (AMD EPYC)."]}